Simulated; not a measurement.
{"formula": "C12H21NO3S", "space_group": "P2_1", "property": "band gap", "method": {"name": "HSE06, without phonons or spin–orbit coupling, but for the values that name the coupling", "program": "dft", "known_error": "In our tests on crystals of molecules or rare-gas atoms, HSE06's gap was 2 to 4.6 eV narrower than our G₀W₀'s and 3.8 narrower than one measured band gap, though 0.3 above one edge of absorption."}, "values": {"band_gap_eV": 6.17, "gap_type": "direct", "valence_top_at": "Γ", "conduction_bottom_at": "Γ", "least_direct_gap_eV": 6.17, "band_gap_with_spin_orbit_eV": 6.17}, "structure": {"cell": {"a": 6.237, "b": 8.103, "c": 12.941, "beta": 93.44}, "sites": [["C", "2a", 0.015, -0.0032, 0.2519], ["C", "2a", 0.056, 0.9347, 0.1409], ["C", "2a", 0.0419, 0.3767, 0.4792], ["C", "2a", 0.0767, 0.0622, 0.0533], ["C", "2a", 0.1525, 0.3325, 0.8553], ["C", "2a", 0.1151, 0.5352, 0.3172], ["C", "2a", 0.2195, 0.4406, 0.7643], ["C", "2a", 0.2042, 0.4156, 0.3994], ["C", "2a", 0.2734, 0.8594, 0.1162], ["C", "2a", 0.3053, 1, 0.0352], ["C", "2a", 0.3395, 0.934, 0.9296], ["C", "2a", 0.4126, 0.4813, 0.452], ["H", "2a", -0.0318, 0.252, 0.2357], ["H", "2a", -0.044, 0.4991, 0.2856], ["H", "2a", 0.035, 0.5372, 0.0131], ["H", "2a", 0.0084, 0.4891, 0.5221], ["H", "2a", 0.0662, 0.192, 0.0745], ["H", "2a", 0.1082, 0.8302, 0.5575], ["H", "2a", 0.1061, 0.92, 0.3087], ["H", "2a", 0.1061, 0.2851, 0.5349], ["H", "2a", 0.1189, 0.2051, 0.8323], ["H", "2a", 0.1018, 0.6569, 0.3527], ["H", "2a", 0.2578, 0.3334, 0.9256], ["H", "2a", 0.2216, 0.5471, 0.2536], ["H", "2a", 0.2606, 0.7365, 0.0817], ["H", "2a", 0.2916, 0.3813, 0.6988], ["H", "2a", 0.3207, 0.5444, 0.79], ["H", "2a", 0.3948, 0.8564, 0.1804], ["H", "2a", 0.4343, 0.0849, 0.0597], ["H", "2a", 0.3769, 0.5933, 0.4946], ["H", "2a", 0.4454, 0.3688, 0.1608], ["H", "2a", 0.485, 0.3932, 0.5078], ["H", "2a", 0.47, 1.0106, 0.6046], ["O", "2a", 0.1935, 0.8846, 0.8703], ["O", "2a", 0.4451, 0.2644, 0.2643], ["O", "2a", 0.4556, 0.4268, 0.0923], ["N", "2a", 0.0466, 0.1675, 0.283], ["S", "2a", 0.2802, 0.2178, 0.3396]], "relaxed_in": "r²SCAN+rVV10", "starting_structure": "a measured one from the Crystallography Open Database"}, "ground_state": {"method": "r²SCAN+rVV10", "program": "dft", "energy_above_hull_meV_per_atom": 168, "band_gap_eV": 5.07, "magnetic_order": "none"}, "notes_on_the_results": {"notes": ["Spin–orbit coupling doesn't change the gap in r²SCAN on this structure, and so is taken not to change HSE06's.", "The remaining notes are on the crystal's structure and ground state.", "Its volume ends 7% smaller than in the measured structure from which it began. The calculation leaves out thermal and zero-point expansion."]}, "run_times": {"this_property": ["HSE06 single point with band energies (76 atoms, 12 k-points, bands at 6 k-points): 40 s on 32 vCPUs (Intel Xeon).", "r²SCAN single point, 2 runs (76 atoms): 9 s (18 k-points) and 46 s (72 k-points) on 16 vCPUs.", "r²SCAN single point with band energies, 2 runs (76 atoms, 18 k-points): 37 s (bands at 28 k-points) and 2.2 min (bands at 90 k-points) on 16 vCPUs (Intel Xeon).", "r²SCAN+SOC single point with band energies (76 atoms, 18 k-points, with a search for the band edges over many further k-points): 4.8 min on 16 vCPUs (Intel Xeon).", "Together these used 2.6 vCPU-hours.", "Of these, the runs added for a study of the band edges with spin–orbit coupling (methods run: r²SCAN, r²SCAN+SOC) used 2.3 vCPU-hours.", "A calculation may also rest on runs that weren't added for it."]}}